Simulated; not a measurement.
{"step": "SiClF2* → SiF2* + Cl*", "face": "Mo₃Si(110)", "about": "Part of a network of reactions for the thermal atomic layer deposition of Mo3Si on itself. The slab was cut from the crystal at rev-vdW-DF2's lattice (a = 4.891 Å), and is 6.7 Å thick, with its lowest 44% of atoms held and Si outermost. In rev-vdW-DF2 it had the lowest surface energy of 15 endings of 5 low-index faces that aren't polar, each in its smallest cell, at chemical potentials midway between those of the film's equilibria with its two neighbouring solids. In rev-vdW-DF2's tests of this slab with Cl, CO and an adatom, a finer k-mesh than the energies' moved an energy of adsorption by up to 0.008 eV (0.5%), a wider cell (where the site was the same) by 0.005 eV (0.3%), and more held layers by 0.05 eV (3.1%), where the percentages are of those energies' mean size.", "method": "Plane-wave PAW DFT in our DFT code. rev-vdW-DF2 made the structures and vibrations, from starts that learned potentials proposed, and r²SCAN+rVV10, optB88-vdW and RPBE are single points on those structures. optB88-vdW is close kin to rev-vdW-DF2, so their agreement shows little, and RPBE has no dispersion, so it binds large fragments too weakly. A star marks what is adsorbed. Each fragment is alone in its cell on a clean face, where a film that grows is crowded and rough. Energies are electronic, with no zero-point energy unless they say so. The slab is Mo48Si24, with its lowest 32 atoms held, in a cell of 1.35 nm² by 22.5 Å, with a dipole correction. Its k-mesh is 2×2 shifted for structures and 3×3 shifted for energies, which are extrapolated from a Gaussian smearing of 0.2 eV. Each energy had a search for lower electronic states. rev-vdW-DF2's also tested for a magnet, and the other methods have spin only where it found one. Wavenumbers are with the slab held still, so by the reduced mass the stretch of a bond to one of its atoms is too low, by up to about half where that atom is much the lighter. Reactants and products are each at their lowest found, and apart, from runs that aren't among those timed here. Atoms count as bonded within 1.22 times the sum of their covalent radii plus 0.1 Å, and hollows of different stacking aren't told apart.", "search": "The learned potential PET-MAD began 18 scans and 40 guesses with the bonds half made, and refined the lowest, which it also tried at 24 other places. Another learned potential climbed from 32 copies of the lowest tops. DFT tried 4 of the lowest paths, and a lower one may exist. Moves between sites and conformers are taken to be faster than the step. One calculator jumped between all these structures, which is the likely cause of any warning on its trajectory's energy.", "known_errors": ["Against 15 barriers of small molecules on Ru, Rh, Ir and NiAl, derived from measurements (three are those of functionals that match molecular beams, one of them RPBE), the mean absolute error was 0.41 eV (46% of the mean size) in rev-vdW-DF2, 0.50 (55%) in r²SCAN+rVV10, 0.35 (39%) in optB88-vdW and 0.16 (18%) in RPBE. On average rev-vdW-DF2 put the 7 from the gas 0.56 eV (77%) too low, the 5 splittings on the surface 0.29 eV (31%) too low and the 3 recombinations 0.28 eV (22%) too high. In rev-vdW-DF2, 29 differences between them of over 0.2 eV (0.87 on average) were 58% off, and 86% had the right sign. So rev-vdW-DF2 missed our pass mark (0.2 eV and 25%, with differences under 50% off and 85% right in sign). RPBE met it. Trends between faces are barely tested. No measured case had a halogen, a precursor or a large ligand, or was on Mo or a silicide.", "A random 162 steps were searched again on PET-MAD alone, about three times as hard and from another seed. In rev-vdW-DF2 its top was over 0.1 eV lower (about 14% of a typical barrier) in 24, and that much higher in 11. Only 10 of the lower ones were converged saddles that lead to the products, and those were at most 0.5 eV lower.", "As a test of the program alone, VASP made r²SCAN+rVV10 single points on the same structures for 1099 steps of smaller fragments without spin. Its barriers differed from our DFT code's by a mean 0.004 eV (0.6% of their mean size), and by at most 0.03."], "outcome": "The top is a saddle that was converged on DFT's forces, with a negative curvature along its mode. DFT relaxations from its two sides gave the structures before and after it. Those could stop at 0.05 eV/Å, so either may be a shelf and no true minimum.", "top_above_the_reactants_eV": {"rev-vdW-DF2": 0.45, "r²SCAN+rVV10": 0.49, "optB88-vdW": 0.46, "RPBE": 0.39, "range": "0.10 eV, 22% of their mean size (0.04 eV without RPBE)"}, "reaction_energy_eV": {"rev-vdW-DF2": 0.35, "r²SCAN+rVV10": 0.37, "optB88-vdW": 0.38, "RPBE": 0.32, "range": "0.06 eV, 17% of their mean size (0.03 eV without RPBE)", "signs": "agree"}, "rates": {"about": "By transition-state theory, at kT/h over the highest in free energy of the top and the two sides, with no tunnelling, diffusion or count of equivalent paths. Where two fragments meet, a constant is per site, and is to be multiplied by both coverages. The adsorbate's atoms vibrate harmonically on a rigid slab, with imaginary modes and those under 50 cm⁻¹ raised to that, which understates the entropy of what is loosely bound.", "°C": [200, 300, 400], "forward": {"rev-vdW-DF2_zero_point_change_to_the_top_eV": -0.02, "rev-vdW-DF2_prefactor_over_the_top_at_300_°C_per_s": "1.2e+13", "log10_rate_constant_per_s": {"rev-vdW-DF2": [8.4, 9.3, 9.9], "r²SCAN+rVV10": [8.0, 8.9, 9.6], "optB88-vdW": [8.4, 9.2, 9.8], "RPBE": [9.1, 9.8, 10.3], "range": [1.1, 0.9, 0.7], "range_without_RPBE": [0.4, 0.4, 0.3]}}, "backward": {"rev-vdW-DF2_zero_point_change_to_the_top_eV": 0.0, "rev-vdW-DF2_prefactor_over_the_top_at_300_°C_per_s": "4.4e+12", "log10_rate_constant_per_s": {"rev-vdW-DF2": [11.6, 11.8, 12.0], "r²SCAN+rVV10": [11.4, 11.6, 11.8], "optB88-vdW": [11.9, 12.0, 12.1], "RPBE": [12.0, 12.1, 12.2], "range": [0.6, 0.5, 0.4], "range_without_RPBE": [0.5, 0.4, 0.3]}}}, "in_rev-vdW-DF2": {"apart": {"SiClF2*": "Si to 1 Mo; Cl to 1 Mo", "Cl*": "Cl to 1 Mo and 1 Si", "SiF2*": "Si to 1 Mo and 1 Si"}, "along_the_path": {"before": {"eV_against_the_top_on_the_structures_mesh": -0.18, "parting_Si2–Cl4_Å": 2.23, "bonded": "Si to 1 Mo; Cl to 1 Si"}, "top": {"eV_against_the_top_on_the_structures_mesh": 0.0, "parting_Si2–Cl4_Å": 3.23, "bonded": "Si to 1 Mo and 1 Si; Cl to 1 Si"}, "after": {"eV_against_the_top_on_the_structures_mesh": -0.09, "parting_Si2–Cl4_Å": 4.38, "bonded": "Si to 1 Mo and 1 Si; Cl to 1 Mo and 1 Si"}}, "at_the_top": {"bonds_to_the_slab_Å": {"Si2–Mo(s)": [2.4], "Si2–Si(s)": [2.87], "Cl4–Si(s)": [2.16]}, "own_bonds_Å": {"F1–Si2": 1.6, "Si2–F3": 1.6}, "bader_charge_e": -0.72, "bader_charges_e": {"F1": -0.85, "Si2": 1.71, "F3": -0.85, "Cl4": -0.73}, "work_function_eV": {"clean": 4.7, "with_it": 5.17}, "d_band_centre_of_the_bonded_atoms_when_clean_eV": -0.28, "largest_move_of_a_slab_atom_Å": 0.14, "wavenumbers_cm-1": "38i 39 47 69 95 165 193 225 283 368 832 866", "structure_Å": "F1 0.00 0.00 2.56; Si2 0.89 1.11 1.83; F3 1.31 2.07 3.04; Cl4 3.11 -1.21 2.21; Mo(s) 1.34 1.30 -0.52; Si(s) -1.04 2.21 0.01; Si(s) 2.91 -0.64 0.13"}}, "run_times": ["a search for a fragment's poses with the learned potential PET-MAD (76 atoms): 390 s on 16 vCPUs (AMD EPYC).", "a search for a step's saddles with the learned potential PET-MAD (76 atoms): 1,172 s on 16 vCPUs (AMD EPYC).", "rev-vdW-DF2 search for a saddle and its ends in our DFT code, with the learned potential PET-MAD choosing the steps, 2 runs (76 atoms): 311 to 1,138 s each on 16 vCPUs (AMD EPYC).", "rev-vdW-DF2 relaxation of a slab in our DFT code (72 atoms): 31 s on 16 vCPUs (AMD EPYC).", "rev-vdW-DF2 single point on a slab in our DFT code, with a search for lower electronic states, 3 runs (72 to 76 atoms): 19 to 350 s each on 16 vCPUs (AMD EPYC).", "r²SCAN+rVV10 single point on a slab in our DFT code, with a search for lower electronic states, 2 runs (72 to 76 atoms): 95 to 170 s each on 16 vCPUs (AMD EPYC).", "optB88-vdW single point on a slab in our DFT code, with a search for lower electronic states, 2 runs (72 to 76 atoms): 30 to 73 s each on 16 vCPUs (AMD EPYC).", "RPBE single point on a slab in our DFT code, with a search for lower electronic states, 2 runs (72 to 76 atoms): 39 to 55 s each on 16 vCPUs (AMD EPYC).", "searches for saddles and their ends with a learned potential, and not DFT (76 atoms): 25 s on one shared H100.", "rev-vdW-DF2 force constants of an adsorbate by finite differences in our DFT code (76 atoms): 398 s on 16 vCPUs (AMD EPYC)."]}